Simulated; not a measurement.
{"formula": "Dy3GaS6", "space_group": "Cmc2_1", "property": "spontaneous polarisation and its reversal", "method": {"name": "r²SCAN, by the Berry phase along a path from a relaxed non-polar structure, at 0 K", "program": "Our DFT code, with our own scripts for that structure, the path, the branch and the barrier", "known_error": "In our tests on 22 ferroelectric phases, the polarisation at 0 K was typically 28% from the one measured at finite temperature and usually too high, by half or more in all five with barriers under 5 meV per atom. At worst it was 6.6 times the measured one in SrBi₂Ta₂O₉ and 3.5 times in Sn₂P₂S₆, or 1.9 and 2.3 times other published values, which we took up only after seeing those misses. No measurement tests the barrier or the field."}, "notes": ["The polarisation by this route is the change from the reference, a non-polar structure halfway to the reversed crystal, on the one branch that the Berry phase follows over 7 points of a path from there to the crystal, which are interpolated and not relaxed. It is the charge that this route carries, and one that moves other atoms, or turns whole molecules, can give another size or the opposite sign.", "The reference was relaxed with its symmetry held, and is given with its own axes, origin and order of sites.", "The reference is the top of the path. Another route could be easier.", "The ideal field comes from the path's steepest slope of the energy against the polarisation, with the whole crystal turning over at once. Real crystals switch at far lower fields, by moving the walls between domains, if they don't break down first.", "Of six far references that were found, DFT was given only the two that a learned potential, PET-OMat, chose after relaxing each itself. No value here is the potential's.", "References were sought only in the crystal's primitive cell. An antipolar order that needs a larger cell wasn't tried, and could lie far lower, even below the crystal.", "The tests that give the known error had no compound of Dy.", "Beside a near reference, a far one is taken for the top of the polar well only where a firm path with a low barrier leads to it.", "The remaining notes are on the crystal's structure and ground state.", "Dy is calculated as trivalent, with its 4f electrons held in the core, so their moment and levels are left out. Its PAW file is pslibrary's, regenerated with an added f projector that was set by agreement with VASP.", "The gap in r²SCAN is usually too narrow, but the 4f levels that are left out, above all Pr's and Tb's, can really lie inside a wide gap, and make the real one narrower still."], "caution": "Some of these results are doubtful; see the notes after them.", "values": {"spontaneous_polarisation_μC_per_cm2": null, "switching_barrier_upper_bound_meV_per_atom": 280, "polar_well_depth_upper_bound_meV_per_atom": 280, "ideal_switching_field_upper_bound_MV_per_cm": 150, "polarisation_by_this_route_μC_per_cm2": 21.4, "its_components_along_the_axes_μC_per_cm2": {"c": 21.4}, "quanta_between_branches_μC_per_cm2": {"c": 22.7}, "shifts_along_the_polarisation_Å": {"Dy1": -0.26, "Dy2": 0.32, "Ga": 0.55, "S1": 0.0, "S2": -0.13, "S3": 0.02, "S4": 0.04}, "reference_band_gap_eV": 0.33, "reference_energy_above_the_crystal_meV_per_atom": 280, "reference_structure": {"space_group": "C2/c", "cell": {"a": 10.64, "b": 13.447, "c": 6.602, "beta": 92.66}, "sites": [["Dy", "4e", 0, 0.604, 0.25], ["Dy", "8f", 0.1861, 0.0961, 0.774], ["Ga", "4e", 0, 0.1744, 0.25], ["S", "4a", 0, 0, 0], ["S", "4c", 0.25, 0.25, 0], ["S", "8f", 0.0952, 0.2402, 0.5141], ["S", "8f", 0.157, 0.4867, 0.4821]]}}, "structure": {"cell": {"a": 10.668, "b": 13.246, "c": 6.44}, "sites": [["Dy", "4a", 0, 0.0981, 0], ["Dy", "8b", 0.1847, 0.4005, 0.0896], ["Ga", "4a", 0, 0.2992, 0.626], ["S", "4a", 0, 0.2825, 0.2764], ["S", "4a", 0, 0.4593, 0.7704], ["S", "8b", 0.1626, 0.0303, 0.2937], ["S", "8b", 0.1653, 0.2331, 0.8041]], "relaxed_in": "r²SCAN", "starting_structure": "a calculated one from the Materials Project"}, "ground_state": {"method": "r²SCAN", "program": "our DFT code", "energy_above_hull_meV_per_atom": 0, "magnetic_order_without_4f_moments": "none"}, "notes_on_the_results": {"notes": ["The polarisation is given as this route's and not as the crystal's, since another route gives a different one, and might be the easier if the paths were relaxed.", "The shifts of the crystal's sites run from the reference to the crystal, and are measured from the mean of the S atoms. The largest shift in any direction is 0.79 Å, of Ga.", "The path has a gap at every point that was calculated.", "The search went on to far references, which take a large shear, or a shift of over 1.2 Å for some atom or 0.56 Å as a root mean square. Their paths' values are printed only for comparison, since a real crystal may well not switch by so long a route.", "A far one, in space group C2/c, lies 201 meV per atom above the crystal. Its unrelaxed path's barrier is 201 meV per atom, and it carries 12.7 μC/cm².", "A far one, in space group P-1, lies 145 meV per atom above the crystal. Its unrelaxed path's barrier is 414 meV per atom, and it carries 21.4 μC/cm²."]}, "run_times": {"this_property": ["Our DFT code, r²SCAN relaxation, 6 runs (20 atoms): from 9 s (48 k-points, 2 steps) to 24 s (24 k-points, 14 steps) on 16 vCPUs (AMD EPYC), summing to 86 s.", "Our DFT code, r²SCAN single point, 3 runs (20 atoms, 90 k-points): 12 to 21 s each on 16 vCPUs (AMD EPYC), summing to 46 s.", "Our DFT code, r²SCAN single point with band energies, 6 runs (20 atoms): from 9 s (54 k-points, bands at 5 k-points) to 30 s (54 k-points, bands at 100 k-points) on 16 vCPUs (AMD EPYC), summing to 96 s.", "Our DFT code, r²SCAN single point with Berry-phase polarisation, 24 runs (20 atoms): from 13 s (96 k-points) to 35 s (80 k-points) on 16 vCPUs, summing to 8.5 min.", "Our DFT code, r²SCAN single point with Berry-phase polarisation, 2 runs (20 atoms): 35 s (80 k-points) and 43 s (96 k-points) on 4 vCPUs (AMD EPYC).", "The learned potential PET-OMat, screening of polarisation-switching paths (20 atoms, 6 paths): 27 s on 4 vCPUs (AMD EPYC).", "Together these used 3.4 vCPU-hours."]}}